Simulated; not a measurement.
{"step": "AlH2(CH2CHCH2)* → AlH2* + CH2CHCH2*", "face": "NiAl(100)", "about": "Part of a network of reactions for the thermal atomic layer deposition of NiAl on itself. The slab was cut from the crystal at rev-vdW-DF2's lattice (a = 2.881 Å), and is 8.6 Å thick, with its lowest 57% of atoms held and Al outermost. In rev-vdW-DF2 its surface energy is 26% above that of the lowest face that was tried, (110), at chemical potentials midway between those of the film's equilibria with its two neighbouring solids. In rev-vdW-DF2's tests of this slab with Cl, CO and an adatom, a finer k-mesh than the energies' moved an energy of adsorption by up to 0.02 eV (1.4%), a wider cell (where the site was the same) by 0.007 eV (0.4%), and more held layers by 0.03 eV (1.9%), where the percentages are of those energies' mean size.", "method": "Plane-wave PAW DFT in our DFT code. rev-vdW-DF2 made the structures and vibrations, from starts that learned potentials proposed, and r²SCAN+rVV10, optB88-vdW and RPBE are single points on those structures. optB88-vdW is close kin to rev-vdW-DF2, so their agreement shows little, and RPBE has no dispersion, so it binds large fragments too weakly. A star marks what is adsorbed. Each fragment is alone in its cell on a clean face, where a film that grows is crowded and rough. Energies are electronic, with no zero-point energy unless they say so. The slab is Al48Ni36, with its lowest 48 atoms held, in a cell of 1.00 nm² by 25 Å, with a dipole correction. Its k-mesh is 2×2 shifted for structures and 3×3 shifted for energies, which are extrapolated from a Gaussian smearing of 0.2 eV. Each energy had a search for lower electronic states. rev-vdW-DF2's also tested for a magnet, and the other methods have spin only where it found one. Wavenumbers are with the slab held still, so by the reduced mass the stretch of a bond to one of its atoms is too low, by up to about half where that atom is much the lighter. Reactants and products are each at their lowest found, and apart, from runs that aren't among those timed here. Free molecules and solids were relaxed in rev-vdW-DF2 too, in cells and meshes of their own, and each method has one cutoff for them and the slab. Atoms count as bonded within 1.22 times the sum of their covalent radii plus 0.1 Å, and hollows of different stacking aren't told apart.", "search": "The learned potential PET-MAD began 32 scans, and refined the lowest, which it also tried at 24 other places. Another learned potential climbed from 32 copies of the lowest tops. DFT tried 2 of the lowest paths, and a lower one may exist. Moves between sites and conformers are taken to be faster than the step. One calculator jumped between all these structures, which is the likely cause of any warning on its trajectory's energy.", "known_errors": ["Against 15 barriers of small molecules on Ru, Rh, Ir and NiAl, derived from measurements (three are those of functionals that match molecular beams, one of them RPBE), the mean absolute error was 0.41 eV (46% of the mean size) in rev-vdW-DF2, 0.50 (55%) in r²SCAN+rVV10, 0.35 (39%) in optB88-vdW and 0.16 (18%) in RPBE. On average rev-vdW-DF2 put the 7 from the gas 0.56 eV (77%) too low, the 5 splittings on the surface 0.29 eV (31%) too low and the 3 recombinations 0.28 eV (22%) too high. In rev-vdW-DF2, 29 differences between them of over 0.2 eV (0.87 on average) were 58% off, and 86% had the right sign. So rev-vdW-DF2 missed our pass mark (0.2 eV and 25%, with differences under 50% off and 85% right in sign). RPBE met it. Trends between faces are barely tested. No measured case had a halogen, a precursor or a large ligand, or was on Mo or a silicide.", "In all 26 whole reactions that were checked against tabulated enthalpies (of metal halides, carbonyls and RuO₄), all four methods put the way from the gaseous precursor to the film too far uphill, by a mean 1.6 to 1.9 eV a molecule (47% to 57% of the mean size). Their spread doesn't show this error, and how it's shared among the steps is unknown.", "A random 162 steps were searched again on PET-MAD alone, about three times as hard and from another seed. In rev-vdW-DF2 its top was over 0.1 eV lower (about 14% of a typical barrier) in 24, and that much higher in 11. Only 10 of the lower ones were converged saddles that lead to the products, and those were at most 0.5 eV lower.", "As a test of the program alone, VASP made r²SCAN+rVV10 single points on the same structures for 1099 steps of smaller fragments without spin. Its barriers differed from our DFT code's by a mean 0.004 eV (0.6% of their mean size), and by at most 0.03."], "outcome": "The top is a saddle that was converged on DFT's forces, with a negative curvature along its mode. DFT relaxations from its two sides gave the structures before and after it. Those could stop at 0.05 eV/Å, so either may be a shelf and no true minimum.", "top_above_the_reactants_eV": {"rev-vdW-DF2": 0.24, "r²SCAN+rVV10": 0.33, "optB88-vdW": 0.22, "RPBE": 0.26, "range": "0.11 eV, 42% of their mean size (0.11 eV without RPBE)"}, "top_above_the_free_molecule_eV": {"rev-vdW-DF2": -3.04, "r²SCAN+rVV10": -3.25, "optB88-vdW": -3.06, "RPBE": -2.05, "range": "1.20 eV, 42% of their mean size (0.21 eV without RPBE)", "signs": "agree"}, "reaction_energy_eV": {"rev-vdW-DF2": -0.49, "r²SCAN+rVV10": -0.4, "optB88-vdW": -0.54, "RPBE": -0.57, "range": "0.17 eV, 34% of their mean size (0.14 eV without RPBE)", "signs": "agree"}, "rates": {"about": "By transition-state theory, at kT/h over the highest in free energy of the top and the two sides, with no tunnelling, diffusion or count of equivalent paths. Where two fragments meet, a constant is per site, and is to be multiplied by both coverages. The adsorbate's atoms vibrate harmonically on a rigid slab, with imaginary modes and those under 50 cm⁻¹ raised to that, which understates the entropy of what is loosely bound.", "°C": [200, 300, 400], "forward": {"rev-vdW-DF2_zero_point_change_to_the_top_eV": -0.04, "rev-vdW-DF2_prefactor_over_the_top_at_300_°C_per_s": "4.9e+12", "log10_rate_constant_per_s": {"rev-vdW-DF2": [10.5, 10.9, 11.2], "r²SCAN+rVV10": [9.6, 10.2, 10.6], "optB88-vdW": [10.7, 11.1, 11.4], "RPBE": [10.3, 10.7, 11.1], "range": [1.1, 0.9, 0.8], "range_without_RPBE": [1.1, 0.9, 0.8]}}, "backward": {"rev-vdW-DF2_zero_point_change_to_the_top_eV": -0.01, "rev-vdW-DF2_prefactor_over_the_top_at_300_°C_per_s": "2.5e+12", "log10_rate_constant_per_s": {"rev-vdW-DF2": [4.8, 6.1, 7.0], "r²SCAN+rVV10": [4.8, 6.1, 7.0], "optB88-vdW": [4.4, 5.8, 6.8], "RPBE": [3.6, 5.1, 6.2], "range": [1.2, 1.0, 0.8], "range_without_RPBE": [0.4, 0.3, 0.2]}}, "from_the_gas": {"about": "Of an ideal gas that is trapped at every collision, and then either leaves or takes this step, on 15 sites a nm².", "collisions_per_site_and_s_at_10_Pa": [9600.0, 8800.0, 8100.0], "log10_chance_per_collision": {"rev-vdW-DF2": [0.0, 0.0, 0.0], "r²SCAN+rVV10": [0.0, 0.0, 0.0], "optB88-vdW": [0.0, 0.0, 0.0], "RPBE": [0.0, 0.0, 0.0], "range": [0.0, 0.0, 0.0], "range_without_RPBE": [0.0, 0.0, 0.0]}}}, "in_rev-vdW-DF2": {"apart": {"AlH2(CH2CHCH2)*": "Al to 4 Al; C to 1 Al (×2); H to 1 Al (×2)", "AlH2*": "Al to 4 Al; H to 1 Al", "CH2CHCH2*": "C to 1 Al (×3)"}, "along_the_path": {"before": {"eV_against_the_top_on_the_structures_mesh": 0.0, "parting_Al1–C2_Å": 2.37, "bonded": "Al to 4 Al; C to 1 Al (×3); H to 1 Al"}, "top": {"eV_against_the_top_on_the_structures_mesh": 0.0, "parting_Al1–C2_Å": 2.54, "bonded": "Al to 4 Al; C to 1 Al (×3); H to 1 Al"}, "after": {"eV_against_the_top_on_the_structures_mesh": -0.06, "parting_Al1–C2_Å": 3.24, "bonded": "Al to 3 Al; C to 1 Al (×3); H to 1 Al"}}, "at_the_top": {"bonds_to_the_slab_Å": {"Al1–Al(s)": [2.69, 2.77, 2.88, 2.96], "C2–Al(s)": [2.1], "C5–Al(s)": [2.04], "C7–Al(s)": [2.03], "H10–Al(s)": [1.72]}, "own_bonds_Å": {"Al1–C2": 2.54, "C2–C5": 1.55, "C5–C7": 1.55, "Al1–H10": 1.8, "Al1–H11": 1.6}, "bader_charge_e": -2.38, "bader_charges_e": {"Al1": 1.2, "C2": -0.76, "C5": -0.58, "C7": -0.65}, "work_function_eV": {"clean": 4.22, "with_it": 4.41}, "largest_move_of_a_slab_atom_Å": 0.19, "wavenumbers_cm-1": "37 139 159 172 194 217 359 388 437 446 500 520 551 561 596 793 933 952 1001 1039 1043 1122 1144 1220 1360 1370 1419 1821 2825 2878 2886 2897 2941", "structure_Å": "Al1 0.00 0.00 1.95; C2 0.88 -2.38 2.04; H3 0.18 -3.20 2.28; H4 0.83 -1.73 2.94; C5 2.33 -2.92 1.91; H6 2.46 -3.68 2.71; C7 3.45 -1.85 2.02; H8 3.14 -0.98 2.62; H9 4.32 -2.29 2.54; H10 -1.68 -0.60 1.68; H11 -0.05 0.24 3.53; Al(s) -0.54 1.90 0.00; Al(s) 1.74 0.32 -0.07; Al(s) -2.17 -0.56 0.03; Al(s) 0.32 -2.12 0.03; Al(s) 2.60 -3.78 0.08; Al(s) 4.11 -1.34 0.17"}}, "notes": ["No barrier was sought between the gas and its adsorbed state."], "doubts": ["Some of these results are doubtful; see the notes after them."], "notes_on_the_results": {"doubts": ["On a rigid slab the saddle has no imaginary mode, so its lowest one is left out of the rates."]}, "run_times": ["a search for a fragment's poses with the learned potential PET-MAD (95 atoms): 580 s on 16 vCPUs (Intel Xeon).", "a search for a step's saddles with the learned potential PET-MAD (95 atoms): 646 s on 16 vCPUs (Intel Xeon).", "rev-vdW-DF2 search for a saddle and its ends in our DFT code, with the learned potential PET-MAD choosing the steps (95 atoms): 510 s on 16 vCPUs (Intel Xeon).", "rev-vdW-DF2 relaxation of a slab in our DFT code (84 atoms): 53 s on 16 vCPUs (Intel Xeon).", "rev-vdW-DF2 single point on a slab in our DFT code, with a search for lower electronic states, 3 runs (84 to 95 atoms): 25 to 516 s each on 16 vCPUs (AMD EPYC, Intel Xeon).", "r²SCAN+rVV10 single point on a slab in our DFT code, with a search for lower electronic states, 2 runs (84 to 95 atoms): 214 to 239 s each on 16 vCPUs (Intel Xeon).", "optB88-vdW single point on a slab in our DFT code, with a search for lower electronic states, 2 runs (84 to 95 atoms): 37 to 57 s each on 16 vCPUs (AMD EPYC, Intel Xeon).", "RPBE single point on a slab in our DFT code, with a search for lower electronic states, 2 runs (84 to 95 atoms): 58 to 61 s each on 16 vCPUs (Intel Xeon).", "searches for saddles and their ends with a learned potential, and not DFT (95 atoms): 10 s on one shared H100.", "rev-vdW-DF2 force constants of an adsorbate by finite differences in our DFT code, 2 runs (95 atoms): 741 to 1,780 s each on 16 vCPUs (Intel Xeon)."]}